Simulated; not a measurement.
{"formula": "Cu2NiF9", "space_group": "C2", "property": "lattice thermal conductivity", "of": {"temperature_K": 300}, "method": {"name": "harmonic phonons by finite displacements in r²SCAN+U", "program": "Our DFT code for the forces and phonopy 4.13 for the interpolation, with our own scripts for the force constants and sums", "known_error": "In our tests of r²SCAN, 11 of 136 crystals with a measured structure had an imaginary mode, and in 7 crystals whose lowest mode was at 20i to 73i cm⁻¹, VASP's lay within 9 cm⁻¹ of it."}, "notes": ["Wavevectors q are in the reciprocal axes of the conventional cell.", "The remaining notes are on the crystal's structure and ground state.", "The crystal's structure is within 0.1 Å of space group P321.", "r²SCAN+U can choose the wrong magnetic order, or give one to a crystal that really has none.", "With a U, an order of the d orbitals can distort a crystal far more than it really does."], "caution": "Some of these results are doubtful; see the notes after them.", "structure": {"cell": {"a": 9.141, "b": 5.261, "c": 6.495, "beta": 90.28}, "sites": [["Cu", "4c", 0.1671, 0, 0.665], ["Ni", "2a", 0, 0.4992, 0], ["F", "2b", 0, 0.9777, 0.5], ["F", "4c", 0.0801, 0.2425, 0.8347], ["F", "4c", 0.0934, 0.7423, 0.8323], ["F", "4c", 0.1633, 0.5143, 0.1708], ["F", "4c", 0.2379, 0.2637, 0.5012]], "relaxed_in": "r²SCAN+U (U = 2.4 eV on Ni)", "starting_structure": "a calculated one, made by putting other elements into a structure from the Materials Project or the Crystallography Open Database and relaxing it with the learned potential PET-OMat"}, "values": {"conductivity_W_per_m_K": null}, "ground_state": {"method": "r²SCAN+U", "program": "our DFT code", "energy_above_hull_meV_per_atom": 58, "magnetic_order": "antiferromagnetic"}, "notes_on_the_results": {"notes": ["No conductivity was calculated, since the Boltzmann equation needs every phonon to be real.", "There are imaginary modes at 3 of the 6 wavevectors that were calculated. The lowest calculated mode is 88i cm⁻¹ at q = (0, 0, 1/2). It has 100% of its kinetic energy on F. F moves furthest. So the crystal would distort at 0 K, unless zero-point motion prevents it. Heat can make such a structure stable, which harmonic phonons can't show.", "Its d or f orbitals are ordered, and how its modes split depends on which of their states the search found.", "The remaining notes are on the crystal's structure and ground state.", "The crystal's relaxation began in space group P321 with 12 atoms in the primitive cell, and didn't keep that symmetry.", "The crystal has moments on Cu, which has no U, and in our tests on such compounds the gap in r²SCAN+U was typically a third of HSE06's."]}, "run_times": {"this_property": ["Our DFT code, r²SCAN+U single point, 166 runs (spin-polarised): from 28 s (24 atoms, 72 k-points) to 2.1 min (48 atoms, 36 k-points) on 16 vCPUs, summing to 3.1 h.", "Our DFT code, PBEsol+U single point, 4 runs (24 atoms, spin-polarised): from 13 s (24 k-points, light settings) to 27 s (30 k-points) on 4 vCPUs (AMD EPYC), summing to 85 s.", "Our DFT code, PBEsol+U search for the lowest filling of the orbitals, 2 runs (24 atoms, 9 k-points, spin-polarised, light settings): 14 to 81 s each on 4 vCPUs (AMD EPYC).", "Our DFT code, PBEsol+U relaxation, 2 runs (24 atoms, spin-polarised): 27 s (120 k-points, 2 steps) and 51 s (72 k-points, 12 steps) on 16 vCPUs (AMD EPYC).", "Our DFT code, PBEsol+U single point with band energies, 2 runs (24 atoms, 120 k-points, spin-polarised): 32 s (bands at 22 k-points) and 49 s (bands at 77 k-points) on 16 vCPUs (AMD EPYC).", "Our DFT code, PBEsol+U DFPT permittivity and Born charges with their ground state (24 atoms, 72 k-points, 96-point k-mesh for the field's response in a reduced basis, spin-polarised): 10 min on 16 vCPUs (AMD EPYC).", "phonopy, phonon spectrum and thermal properties from given force constants (12 atoms): 13 s on 4 vCPUs (Intel Xeon).", "phonopy, phonon density of states from given force constants (12 atoms): 6 s on 4 vCPUs (Intel Xeon).", "Together these used 53 vCPU-hours."]}}